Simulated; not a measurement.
{"series": "on several surfaces: Si(OEt)₄ dissociates at its bond to OEt", "what_changes": "the surface", "about": "These values are gathered from the members' own records, and the series may have further members that aren't given here. A pair of members is compared in the methods that have both. The methods disagree on it if two put it in opposite orders, each by more than any stated margin, and it's otherwise too close to tell if one is within that margin. Signs are counted likewise. A percentage is null where the mean size is within the margin. Agreement between methods doesn't show that they're right.", "quantities": [{"quantity": "the adsorption energy, in eV", "methods_and_checks": ["Plane-wave PAW DFT on slabs in VASP 6.6.1, with no zero-point terms. A learned potential proposed the structures, r²SCAN+rVV10 converged them, and any other method is a single point on those. This sort of step missed our check against measurements. Against 2 measured activation energies of water's and methanol's sticking on Si(001), with zero-point terms added, r²SCAN+rVV10 was off by 0.45 eV on average (123% of their mean size), and too low in each. On the same structures the error was 0.27 eV (74%) in HSE06-D3(BJ), 0.33 eV (92%) in rev-vdW-DF2, 0.15 eV (40%) in RPBE. An apparent activation energy of sticking is only a rough measure of the saddle's energy from the gas. No precursor was checked. These checks, and any counts of repeated searches, are from calculations in our DFT code, another code. On our DFT code's structures for 81 cases, VASP's barriers and energies differed from that code's by a mean 0.016 eV in r²SCAN+rVV10 (1.4% of their mean size), by 0.009 eV or less in HSE06-D3(BJ) and RPBE (under 1%), and by 0.031 eV in rev-vdW-DF2 (3%). In the 38 quickest of 64 cases that were repeated whole, r²SCAN+rVV10's values differed by a median 0.013 eV (1%). But three of those searches ended with another path or site, and had values up to fourfold, or 1.5 eV, apart. RPBE has no dispersion term, so can put a state that dispersion binds, as it does a large adsorbed molecule, far too high. The methods' agreement is therefore also counted without it."], "members": [{"member": "bare Si(100), with buckled dimers (p(2×2))", "r²SCAN+rVV10": -1.68, "HSE06-D3(BJ)": -1.82, "rev-vdW-DF2": -1.58, "RPBE": 0.22}, {"member": "bare α-Al₂O₃(0001)", "note": "Its own record lists a doubt. In its adsorbed state a bond of the surface's own has already changed.", "r²SCAN+rVV10": -3.46, "HSE06-D3(BJ)": -3.55, "rev-vdW-DF2": -3.1, "RPBE": -0.65}], "agreement": {"margin": 0.03, "all methods but RPBE": {"on_each_member's_sign": {"agree": 2, "disagree": 0}, "on_each_pair's_order": {"agree": 1, "disagree": 0}}, "all methods": {"on_each_member's_sign": {"agree": 1, "disagree": 1}, "on_each_pair's_order": {"agree": 1, "disagree": 0}}, "HSE06-D3(BJ) against r²SCAN+rVV10": {"on_each_member's_sign": {"agree": 2, "disagree": 0}, "on_each_pair's_order": {"agree": 1, "disagree": 0}, "mean_difference": -0.115, "mean_absolute_difference_as_percent_of_the_mean_size": 4.5, "mean_absolute_difference_in_changes_between_members_as_percent_of_their_mean_size": 2.8}, "rev-vdW-DF2 against r²SCAN+rVV10": {"on_each_member's_sign": {"agree": 2, "disagree": 0}, "on_each_pair's_order": {"agree": 1, "disagree": 0}, "mean_difference": 0.23, "mean_absolute_difference_as_percent_of_the_mean_size": 8.9, "mean_absolute_difference_in_changes_between_members_as_percent_of_their_mean_size": 14.6}, "RPBE against r²SCAN+rVV10": {"on_each_member's_sign": {"agree": 1, "disagree": 1}, "on_each_pair's_order": {"agree": 1, "disagree": 0}, "mean_difference": 2.35, "mean_absolute_difference_as_percent_of_the_mean_size": 91.6, "mean_absolute_difference_in_changes_between_members_as_percent_of_their_mean_size": 51.1}}}, {"quantity": "the reaction energy, in eV", "methods_and_checks": ["Plane-wave PAW DFT on slabs in VASP 6.6.1, with no zero-point terms. A learned potential proposed the structures, r²SCAN+rVV10 converged them, and any other method is a single point on those. This sort of step missed our check against measurements. Against 2 measured activation energies of water's and methanol's sticking on Si(001), with zero-point terms added, r²SCAN+rVV10 was off by 0.45 eV on average (123% of their mean size), and too low in each. On the same structures the error was 0.27 eV (74%) in HSE06-D3(BJ), 0.33 eV (92%) in rev-vdW-DF2, 0.15 eV (40%) in RPBE. An apparent activation energy of sticking is only a rough measure of the saddle's energy from the gas. No precursor was checked. These checks, and any counts of repeated searches, are from calculations in our DFT code, another code. On our DFT code's structures for 81 cases, VASP's barriers and energies differed from that code's by a mean 0.016 eV in r²SCAN+rVV10 (1.4% of their mean size), by 0.009 eV or less in HSE06-D3(BJ) and RPBE (under 1%), and by 0.031 eV in rev-vdW-DF2 (3%). In the 38 quickest of 64 cases that were repeated whole, r²SCAN+rVV10's values differed by a median 0.013 eV (1%). But three of those searches ended with another path or site, and had values up to fourfold, or 1.5 eV, apart. RPBE has no dispersion term, so can put a state that dispersion binds, as it does a large adsorbed molecule, far too high. The methods' agreement is therefore also counted without it."], "members": [{"member": "bare Si(100), with buckled dimers (p(2×2))", "r²SCAN+rVV10": -2.82, "HSE06-D3(BJ)": -2.94, "rev-vdW-DF2": -2.67, "RPBE": -0.74}, {"member": "bare α-Al₂O₃(0001)", "note": "Its own record lists a doubt.", "r²SCAN+rVV10": -4.73, "HSE06-D3(BJ)": -4.82, "rev-vdW-DF2": -4.47, "RPBE": -1.81}], "agreement": {"margin": 0.03, "all methods but RPBE": {"on_each_member's_sign": {"agree": 2, "disagree": 0}, "on_each_pair's_order": {"agree": 1, "disagree": 0}}, "all methods": {"on_each_member's_sign": {"agree": 2, "disagree": 0}, "on_each_pair's_order": {"agree": 1, "disagree": 0}}, "HSE06-D3(BJ) against r²SCAN+rVV10": {"on_each_member's_sign": {"agree": 2, "disagree": 0}, "on_each_pair's_order": {"agree": 1, "disagree": 0}, "mean_difference": -0.105, "mean_absolute_difference_as_percent_of_the_mean_size": 2.8, "mean_absolute_difference_in_changes_between_members_as_percent_of_their_mean_size": 1.6}, "rev-vdW-DF2 against r²SCAN+rVV10": {"on_each_member's_sign": {"agree": 2, "disagree": 0}, "on_each_pair's_order": {"agree": 1, "disagree": 0}, "mean_difference": 0.205, "mean_absolute_difference_as_percent_of_the_mean_size": 5.4, "mean_absolute_difference_in_changes_between_members_as_percent_of_their_mean_size": 5.8}, "RPBE against r²SCAN+rVV10": {"on_each_member's_sign": {"agree": 2, "disagree": 0}, "on_each_pair's_order": {"agree": 1, "disagree": 0}, "mean_difference": 2.5, "mean_absolute_difference_as_percent_of_the_mean_size": 66.2, "mean_absolute_difference_in_changes_between_members_as_percent_of_their_mean_size": 44.0}}}]}